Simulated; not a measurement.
{"formula": "Ba3Cu2O5", "space_group": "Immm", "property": "electronic permittivity and Born charges", "method": {"name": "HSE06 perturbation theory, with the ions held, on the structure from r²SCAN, in its magnetic order and averaged over that order's domains", "program": "dft", "known_error": "In our tests of HSE06 on 15 magnetic insulators, beside four in which it gave no value or didn't finish, the electronic permittivity was typically 6% from the measured one, and no crystal's mean error was much over 10%, except in two compounds of Eu, whose values were 20 and 51% too high."}, "notes": ["The indices and the reflectance, at normal incidence, hold well below the gap and above the vibrations, and the polarisability is by Clausius and Mossotti's relation. A single permittivity is a mean over directions, and the single index and the reflectance follow from the mean electronic permittivity. The principal indices are listed lowest first, and the birefringence is their spread.", "Tensors have x along a and y in the plane of a and b, and a Born tensor is that of the atom at its site's listed position, with a row for each direction of the field. An element's sites are numbered in the structure's order.", "The structure's stability wasn't tested in HSE06.", "The remaining notes are on the crystal's structure and ground state.", "r²SCAN can choose the wrong magnetic order, or give one to a crystal that really has none."], "caution": "Some of these results are doubtful; see the notes after them.", "structure": {"cell": {"a": 3.806, "b": 4.063, "c": 21.003}, "sites": [["Ba", "2a", 0, 0, 0], ["Ba", "4i", 0, 0, 0.1845], ["Cu", "4i", 0, 0, 0.4065], ["O", "2c", 0.5, 0.5, 0], ["O", "4i", 0, 0, 0.3147], ["O", "4j", 0.5, 0, 0.095]], "relaxed_in": "r²SCAN", "starting_structure": "a calculated one, made by putting other elements into a structure from the Materials Project or the Crystallography Open Database and relaxing it with the learned potential PET-OMat"}, "values": {"electronic_permittivity": 4.72, "refractive_index": 2.17, "principal_refractive_indices": [1.96, 2.163, 2.375], "birefringence": 0.414, "reflectance_below_the_gap": 0.137, "electronic_polarisability_Å3_per_formula_unit": 21.5, "electronic_permittivity_tensor": [[3.84, 0, 0], [0, 5.64, 0], [0, 0, 4.68]], "born_charges_e": [{"site": "Ba1", "mean": 2.69, "tensor": [[3.48, 0, 0], [0, 2.35, 0], [0, 0, 2.24]]}, {"site": "Ba2", "mean": 2.75, "tensor": [[3.04, 0, 0], [0, 2.42, 0], [0, 0, 2.77]]}, {"site": "Cu", "mean": 1.8, "tensor": [[0.17, 0, 0], [0, 2.91, 0], [0, 0, 2.31]]}, {"site": "O1", "mean": -2.26, "tensor": [[-1.8, 0, 0], [0, -1.96, 0], [0, 0, -3.02]]}, {"site": "O2", "mean": -2.39, "tensor": [[-2.07, 0, 0], [0, -2.21, 0], [0, 0, -2.9]]}, {"site": "O3", "mean": -2.36, "tensor": [[-1.98, 0, 0], [0, -3.32, 0], [0, 0, -1.79]]}]}, "ground_state": {"method": "r²SCAN", "program": "dft", "energy_above_hull_meV_per_atom": 26, "magnetic_order": "antiferromagnetic"}, "notes_on_the_results": {"notes": ["Where the gap without exact exchange is narrow or closed, as it is here, HSE06's electronic permittivity can be far off.", "The remaining notes are on the crystal's structure and ground state.", "Without a U, the gap in r²SCAN of a compound with moments on an open d shell can be several times too narrow."]}, "run_times": {"this_property": ["HSE06 single point (20 atoms, 32 k-points, spin-polarised): 62 s on 16 vCPUs (AMD EPYC).", "HSE06 DFPT permittivity and Born charges with their ground state (20 atoms, 32 k-points, spin-polarised): 95 min on 32 vCPUs (Intel Xeon).", "Together these used 51 vCPU-hours."]}}